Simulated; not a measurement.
{"formula": "Cd2Re2O7", "space_group": "Fd-3m", "property": "relaxed structure and ground state", "method": {"name": "MS2", "program": "VASP 6.6.1", "in_general": "The crystal is relaxed with density functional theory in VASP, a plane-wave PAW code, using MS2, a meta-GGA functional, with spin. DFT starts from a learned potential's guess (PET-MAD or PET-OMat) where that lies near the starting structure, and from the starting structure too where the guess goes far. A few collinear magnetic orders are tried wherever a moment survives, and the relaxation keeps the starting symmetry unless such an order lowers it. All this is at 0 K, for perfectly ordered crystals, without zero-point energy, spin–orbit coupling, a Hubbard U or long-range dispersion forces. VASP gives the energies, forces and stresses, and our own optimiser moves the atoms and the cell, with the stress corrected for the finite cutoff. In our tests, runs on one structure settled in states up to 0.17 eV per atom apart, and volumes were up to 8% too small.", "caveats": ["The ground state's runs didn't search the filling of the open d or f shell, so a state of lower energy, perhaps with a gap, may have been missed.", "In our tests on magnetic metals, MS2's runs in VASP on one structure settled in states up to 0.17 eV per atom apart."]}, "structure": {"origin_choice": 2, "cell": {"a": 10.221}, "sites": [["Cd", "16c", 0, 0, 0], ["Re", "16d", 0.5, 0.5, 0.5], ["O", "8a", 0.125, 0.125, 0.125], ["O", "48f", 0.4307, 0.125, 0.125]], "relaxed_in": "MS2", "starting_structure": "a measured one from the Crystallography Open Database", "before_relaxation": {"space_group": "Fd-3m", "origin_choice": 2, "cell": {"a": 10.219}, "sites": [["Cd", "16c", 0, 0, 0], ["Re", "16d", 0.5, 0.5, 0.5], ["O", "8a", 0.125, 0.125, 0.125], ["O", "48f", 0.4411, 0.125, 0.125]]}}, "values": {"volume_Å3_per_atom": 12.13, "density_g_per_cm3": 8.82, "formation_energy_eV_per_atom": -1.313, "band_gap_eV": 0.0, "magnetic_order": "antiferromagnetic", "net_spin_moment_μB_per_formula_unit": 0.0, "largest_atomic_spin_moment_μB": 0.74}, "measured": ["Measured at an unlisted temperature: a = 10.219 Å (Donohue et al., Inorganic Chemistry 4, 1152, 1965; COD 4344503). The relaxed volume is 0.1% larger. In the measured cell, the relaxed fractional coordinates put every atom within 0.11 Å of its measured place."], "notes_on_the_results": {"notes": ["Relaxed Cd₂Re₂O₇: space group Fd-3m, 22 atoms in the primitive cell, 12.13 Å³ per atom, 8.82 g/cm³", "Neighbours: Cd has 8 O (2 at 2.21 and 6 at 2.58 Å, the nearest two 180° apart). Re has 6 O at 1.94 Å [ReO₆ octahedron]. O1 has 4 Cd at 2.21 Å. O2 has 2 Re at 1.94 Å (137° apart) and 2 Cd at 2.58 Å. The shortest Cd–Cd distance is 3.61 Å, Cd–Re 3.61 Å and Re–Re 3.61 Å.", "Formation energy: −1.313 eV per atom, from hcp Cd (space group P6_3/mmc), hcp Re (space group P6_3/mmc) and O₂ molecules.", "Magnetism: antiferromagnetic, with no net moment. Spins are opposed in 1/3 of the Re–Re pairs at 3.61 Å. The spins form (100) layers 2.6 Å apart, two up and two down. The moments within atomic spheres, whose radii are about 0.4 of each atom's shortest bond and so grow with it, are Re ±0.74; O2 ±0.04 and 0.00 μB.", "This is the lowest state found from six collinear starts. On the structure relaxed from parallel spins, rougher runs with fewer k-points give the states these energies in meV per Re, by the share of Re–Re pairs that are opposed: this order (1/3 at 3.61 Å and 2/3 at 6.26 Å), −14.8; parallel (0.9 μB on Re), 0; half at 3.61 Å and half at 6.26 Å, +13.3; 2/3 at 3.61 Å and 2/3 at 6.26 Å, +15.6. With the full k-points, this state lies 11.8 meV per Re below parallel spins. Relaxing this state failed or led to another, so its structure is not its own minimum. The list leaves out further states, from +17.3 up.", "Band gap (MS2): none, so it is a metal. The density of states at the Fermi level, averaged over about 0.1 eV, is 0.49 per eV per atom."]}, "run_times": {"this_calculation": ["VASP, MS2 single point, 5 runs (22 atoms, light settings): from 3.2 min (4×4×4 k-mesh) to 26 min (4×4×4 k-mesh, spin-polarised) on 4 vCPUs, summing to 61 min.", "VASP, MS2 single point, 5 runs (spin-polarised): from 9.9 min (44 atoms, 32 k-points, light settings) to 42 min (44 atoms, 108 k-points) on 16 vCPUs, summing to 1.9 h.", "The learned potential PET-OMat, finite-difference Hessian to precondition DFT's relaxation, 4 runs: from 8 s (22 atoms) to 11 s (44 atoms) on 4 vCPUs (AMD EPYC), summing to 36 s.", "VASP, MS2 relaxation, 3 runs (22 atoms, 4×4×4 k-mesh, 4 steps): from 9.2 min to 42 min (spin-polarised) on 16 vCPUs (AMD EPYC), summing to 71 min.", "VASP, MS2 relaxation, unfinished (44 atoms, 36 k-points, spin-polarised): 6.0 h on 16 vCPUs (AMD EPYC).", "VASP, MS2 single point with band energies (44 atoms, 108 k-points, bands at 48 k-points, spin-polarised): 46 min on 32 vCPUs (AMD EPYC).", "Together these used 175 vCPU-hours."]}}